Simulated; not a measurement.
{"formula": "LaPdSb3", "space_group": "Pbcm", "property": "electric field gradients and quadrupole couplings", "method": {"name": "r²SCAN+rVV10", "program": "our DFT code", "known_error": "In our tests on 74 crystals, 83 quadrupole couplings of various elements lay typically 10% from the measured ones, and within 25% four times in five, though small ones can be far off."}, "notes": ["The gradients are for atoms at rest. Vzz is the tensor's principal value of largest size. A coupling is the size of eQVzz/h, for the isotope's tabulated quadrupole moment Q (Stone, IAEA, INDC(NDS)-0833, 2021). A site's number counts its element's sites in the structure's order.", "Spin–orbit coupling is left out, which can move the gradients at and beside Sb. In our tests it moved some heavy elements' by next to nothing, and Bi's in Bi₂Se₃ by over half.", "The gradient at Pd is what is left of large parts that cancel. In our repeats of gradients over 0.3 × 10²¹ V/m² that passed our other checks, our DFT code's and VASP's sizes differed by over a quarter at 3 of 36 sites of Pd and 12 of 55 of Pt."], "caution": "Some of these results are doubtful; see the notes after them.", "structure": {"cell": {"a": 13.048, "b": 6.363, "c": 12.541}, "sites": [["La", "4c", 0.1984, 0.25, 0], ["La", "4d", 0.1913, 0.7255, 0.25], ["Pd", "8e", 0.4, 0.5494, 0.6342], ["Sb", "4c", 0.4735, 0.25, 0], ["Sb", "4c", 0.7322, 0.25, 0], ["Sb", "4d", 0.2786, 0.2355, 0.25], ["Sb", "4d", 0.4372, 0.5783, 0.25], ["Sb", "8e", 0.0028, 0.5116, 0.622]], "relaxed_in": "r²SCAN+rVV10", "starting_structure": "a measured one from the Crystallography Open Database"}, "values": {"sites": {"La1": {"Vzz_1e21_V_per_m2": -3.06, "asymmetry": 0.96, "isotope": "139La", "quadrupole_coupling_size_MHz": 15.2, "highest_NQR_line_MHz": 2.94}, "La2": {"Vzz_1e21_V_per_m2": 5.44, "asymmetry": 0.19, "isotope": "139La", "quadrupole_coupling_size_MHz": 27.1, "highest_NQR_line_MHz": 5.79}, "Pd": {"Vzz_1e21_V_per_m2": 0.81, "asymmetry": 0.25, "isotope": "105Pd", "quadrupole_coupling_size_MHz": 12.9, "highest_NQR_line_MHz": 3.81}, "Sb1": {"Vzz_1e21_V_per_m2": -6.84, "asymmetry": 0.67, "Vzz_axis": "along a", "isotope": "121Sb", "quadrupole_coupling_size_MHz": 89.8, "highest_NQR_line_MHz": 25.1}, "Sb2": {"Vzz_1e21_V_per_m2": 29.2, "asymmetry": 0.7, "Vzz_axis": "along a", "isotope": "121Sb", "quadrupole_coupling_size_MHz": 383, "highest_NQR_line_MHz": 106}, "Sb3": {"Vzz_1e21_V_per_m2": 24.0, "asymmetry": 0.78, "Vzz_axis": "towards a neighbouring Sb", "isotope": "121Sb", "quadrupole_coupling_size_MHz": 315, "highest_NQR_line_MHz": 86.5}, "Sb4": {"Vzz_1e21_V_per_m2": -18.2, "asymmetry": 0.71, "Vzz_axis": "at 35° to its shortest bond (to Pd)", "isotope": "121Sb", "quadrupole_coupling_size_MHz": 240, "highest_NQR_line_MHz": 66.5}, "Sb5": {"Vzz_1e21_V_per_m2": -39.3, "asymmetry": 0.04, "Vzz_axis": "along a", "isotope": "121Sb", "quadrupole_coupling_size_MHz": 515, "highest_NQR_line_MHz": 155}}}, "ground_state": {"method": "r²SCAN+rVV10", "program": "our DFT code", "energy_above_hull_meV_per_atom": 0, "magnetic_order": "none"}, "notes_on_the_results": {"notes": ["At Sb1, a coarser mesh of k-points changes the gradient by 5%.", "By Löwdin's projections, Sb2's p orbital along the axis of Vzz holds 1.03 electrons, and the two across it 1.28 each on average; Sb3's p orbital along the axis of Vzz holds 1.04 electrons, and the two across it 1.29 each on average; Sb5's p orbital along the axis of Vzz holds 1.38 electrons, and the two across it 1.01 each on average. These counts move charge from anions to cations, so they compare only between sites with like neighbours, and to about 0.03 electron. In our tests such counts followed large changes of a gradient, but not always those of about 10%.", "At La1, La2 and Pd, a coarser mesh of k-points may change the gradient by up to a quarter, or by 0.04 × 10²¹ V/m² where it is small.", "Where the asymmetry is near 1, Vzz's sign and axis say little."]}, "run_times": {"this_property": ["Our DFT code, r²SCAN+rVV10 single point with electric field gradients, 2 runs (40 atoms): 37 s (60 k-points) and 75 s (108 k-points) on 16 vCPUs (AMD EPYC).", "Our DFT code, r²SCAN+rVV10 single point (40 atoms, 90 k-points): 1.9 min on 16 vCPUs (AMD EPYC).", "Together these used 60 vCPU-minutes."]}}